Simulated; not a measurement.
{"formula": "Cs4(O2)F3", "space_group": "C2/c", "property": "magnetic ground state among collinear orders", "method": {"name": "r²SCAN+rVV10", "program": "dft", "known_error": "On insulators without a U in our tests, it told rightly whether a magnet has a net moment or is an antiferromagnet in 124 of 135, missed measured ordered moments by 0.4 μB on average, and gave an order to 9 of 22 that really have none. Its competing phases and elements may have used any of our builds. Put on one zero, their energies agreed within 0.13 meV per atom in nine of ten, but about one magnetic run in fifty ended in another state."}, "notes": ["The moments are spins alone, and a site's is that within a sphere whose radius is about 0.4 of its atom's shortest bond.", "Where the moments lie on non-metals, the gap in r²SCAN+rVV10 can be far narrower than a hybrid functional's."], "caution": "Some of these results are doubtful; see the notes after them.", "values": {"magnetic_order": "ferromagnetic", "kind_of_order_is_decided_in_this_method": false, "net_moment_μB_per_formula_unit": 1.0, "magnetisation_T": 0.052, "site_moments_μB": {"O": 0.31}, "list_of_orders": [{"order": "parallel spins", "energy_meV_per_magnetic_atom": 0}, {"order": "spins opposed in all of the O–O pairs at 5.42 Å and none at 5.78 Å", "energy_meV_per_magnetic_atom": 0.0}, {"order": "spins opposed in none of the O–O pairs at 5.42 Å and all at 5.78 Å", "energy_meV_per_magnetic_atom": 0.6}, {"order": "spins opposed in all of the O–O pairs at 5.42 Å and all at 5.78 Å", "energy_meV_per_magnetic_atom": 0.6}]}, "structure": {"cell": {"a": 14.077, "b": 8.763, "c": 7.72, "beta": 110.39}, "sites": [["Cs", "8f", -0.0083, 0.259, -0.0095], ["Cs", "8f", 0.2743, 0.4397, 0.6949], ["O", "8f", 0.2004, 0.2458, 0.954], ["F", "4e", 0, 1.0099, 0.25], ["F", "8f", 0.1411, 0.3691, 0.3261]], "relaxed_in": "r²SCAN+rVV10", "starting_structure": "a calculated one from the Alexandria database"}, "ground_state": {"method": "r²SCAN+rVV10", "program": "dft", "energy_above_hull_meV_per_atom": 58}, "notes_on_the_results": {"notes": ["By their coarse meshes of k-points, the list's energies can be several meV off.", "The lowest orders that were compared lie within 1 meV per magnetic atom of each other, so in this method the crystal would order only below about 10 K, if at all, unless other pairs of spins couple more strongly.", "The magnetic order is undecided, since the lowest states are too close to rank with confidence. One of them has opposed spins and no net moment, and the values are for another.", "This is the lowest state found from ten collinear starts. The list's distances and energies, per O, are from rougher runs with fewer k-points, on the structure relaxed from parallel spins. With the full k-points, and relaxed only where that promised a gain, the best other state lies within 0.1 meV per O of it. The gap depends on the order: in r²SCAN+rVV10 and on the same k-points, another state, with opposed spins and no net moment, has a gap that is 0.08 eV wider. The list leaves out the state without moments, which lies at +273."]}}